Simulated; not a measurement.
{"formula": "C8H6O2N2S4", "space_group": "P-1", "property": "relaxed structure and formation energy", "method": {"name": "r²SCAN+rVV10", "program": "dft", "known_error": "On molecular and organic crystals with hydrogen in our tests, none with a Hubbard U, it put 14 formation energies 0.1 eV per atom below their measured enthalpies, and made volumes 5% too small, on average. Its competing phases and elements may have used any of our builds. Put on one zero, their energies agreed within 0.13 meV per atom in nine of ten, but about one magnetic run in fifty ended in another state."}, "notes": ["The hull is built from a list of measured and predicted phases of these elements, in the same method. Most of those were relaxed by a learned potential and then loosely by DFT, which in a few left the potential's cell as it was.", "The formation energy leaves out zero-point energy, which matters with so much hydrogen.", "The cohesive energy is relative to free atoms, and not to free molecules.", "An organic compound can lie far above the hull and still keep, since its bonds change only over high barriers.", "A label such as C1 counts that element's sites, in the structure's order.", "The formation energy is relative to graphite, H₂ molecules, O₂ molecules, N₂ molecules and orthorhombic S₈.", "Our list of phases has no other structure of this formula, so none was compared."], "caution": "Some of these results are doubtful; see the notes after them.", "structure": {"cell": {"a": 4.685, "b": 5.493, "c": 10.492, "alpha": 82.37, "beta": 82.49, "gamma": 86.12}, "sites": [["C", "2i", 0.0401, 0.2569, 0.3576], ["C", "2i", 0.0844, 0.0271, 0.443], ["C", "2i", 0.2507, 0.4734, 0.1473], ["C", "2i", 0.4417, 0.0717, 0.2451], ["H", "2i", 0.0678, 0.5984, 0.1724], ["H", "2i", 0.2319, 0.4042, 0.0562], ["H", "2i", 0.4513, 0.5674, 0.1384], ["O", "2i", 0.1526, 0.5873, 0.6226], ["N", "2i", 0.2494, 0.269, 0.2505], ["S", "2i", 0.2944, 0.9628, 0.8715], ["S", "2i", 0.372, 0.8482, 0.3798]], "relaxed_in": "r²SCAN+rVV10", "before_relaxation": {"source": "a measured one from the Crystallography Open Database", "space_group": "P-1", "cell": {"a": 4.733, "b": 5.627, "c": 10.879, "alpha": 81.63, "beta": 80.33, "gamma": 84.73}, "sites": [["C", "2i", 0.0358, 0.2524, 0.3604], ["C", "2i", 0.0845, 0.0268, 0.4443], ["C", "2i", 0.2442, 0.4647, 0.1533], ["C", "2i", 0.4421, 0.0689, 0.2475], ["H", "2i", 0.0836, 0.5763, 0.1746], ["H", "2i", 0.2284, 0.4066, 0.0762], ["H", "2i", 0.4193, 0.5441, 0.1431], ["O", "2i", 0.1574, 0.5961, 0.6195], ["N", "2i", 0.2462, 0.2622, 0.2539], ["S", "2i", 0.2944, 0.9663, 0.8683], ["S", "2i", 0.3786, 0.8524, 0.3801]]}}, "values": {"formation_energy_eV_per_atom": -0.152, "energy_above_hull_meV_per_atom": 214, "cohesive_energy_eV_per_atom": 4.85, "band_gap_eV": 1.24, "gap_is_direct": false, "least_direct_gap_eV": 1.31, "density_g_per_cm3": 1.82, "volume_Å3_per_atom": 12.04, "magnetic_order": "none", "dimensions_of_bonding": 0, "is_polar": false, "nearest_neighbours_Å": {"C–H": 1.09, "C–O": 1.22, "C–C": 1.35, "C–N": 1.36, "C–S": 1.64}, "neighbours": {"C1": "1 O at 1.22 Å, 1 N at 1.39 Å and 1 C at 1.47 Å", "C2": "2 C at 1.35 and 1.47 Å (122° apart) and 1 S at 1.73 Å", "C3": "3 H at 1.09 Å and 1 N at 1.45 Å", "C4": "1 N at 1.36 Å and 2 S at 1.64 and 1.76 Å", "H1, H2 and H3": "1 C at 1.09 Å", "O": "1 C at 1.22 Å", "N": "3 C (1 at 1.36, 1 at 1.39 and 1 at 1.45 Å)", "S1": "1 C at 1.64 Å", "S2": "2 C at 1.73 and 1.76 Å (91° apart)"}, "lowest_mixture_of_other_formulas": [{"formula": "C", "share_of_atoms": 0.364}, {"formula": "(NH4)2SO4", "space_group": "Pna2_1", "share_of_atoms": 0.341, "formation_energy_eV_per_atom": -0.92, "structure_is_from": "the Materials Project"}, {"formula": "(NH4)2S5", "space_group": "P2_1/c", "share_of_atoms": 0.171, "formation_energy_eV_per_atom": -0.3, "structure_is_from": "the Materials Project"}, {"formula": "S", "share_of_atoms": 0.102}, {"formula": "N2", "space_group": "P4_2/mnm", "share_of_atoms": 0.023, "formation_energy_eV_per_atom": -0.047, "structure_is_from": "the Materials Project"}], "energy_above_that_mixture_meV_per_atom": 214}, "measured": ["Measured at 298 K: a = 4.733 Å, b = 5.627 Å, c = 10.879 Å, α = 81.63°, β = 80.33° and γ = 84.73° (Iijima et al., Journal of Materials Chemistry C, 2017; COD 7236872). The relaxed volume is 6.0% smaller. In the measured cell, the relaxed fractional coordinates put every atom but H within 0.08 Å of its measured place, and every H within 0.22 Å. A measured place of H is often rough, above all where it was found with X-rays, which hardly see H and put it too near the atom that it is bonded to.", "Measured: volume 12.81 Å³/atom (298 K, diffraction)."], "notes_on_the_results": {"notes": ["DFT reaches this structure both by itself and after a learned potential has taken the relaxation's first steps. No distortion of lower symmetry was looked for, except any that an order of spins or orbitals brings, so the crystal may be unstable against one.", "Its volume ends 6% smaller than in the measured structure from which it began. The calculation leaves out thermal and zero-point expansion.", "The strongest bonds, judged by their lengths, form separate C₈H₆O₂N₂S₄ groups, and the shortest contact between those is H–H at 2.36 Å. Between atoms other than H it is O–S at 3.16 Å.", "No moments survive from a start with parallel spins.", "The band gap is indirect, from the zone-boundary point k = (0.5, 0, 0.5) to the zone-boundary point k = (0.5, 0.5, 0.5). The least direct gap lies at the zone-boundary point k = (0.5, 0, 0.5). Here k is in the reciprocal axes of the conventional cell.", "In our tests on crystals of molecules, so narrow a gap in r²SCAN+rVV10 was typically 25 to 40% narrower than HSE06's, which may itself be too narrow."]}, "run_times": {"relaxation_and_ground_state": ["The learned potential PET-MAD, first guess at the structure, which DFT may not use (22 atoms): 14 s on 4 vCPUs (Intel Xeon).", "r²SCAN+rVV10 single point, 2 runs (22 atoms, spin-polarised): 8 s (36 k-points) and 8 s (40 k-points) on 16 vCPUs (AMD EPYC).", "r²SCAN+rVV10 relaxation, 5 runs (22 atoms): from 11 s (24 k-points, 9 steps) to 22 s (40 k-points, 12 steps) on 16 vCPUs (AMD EPYC), summing to 77 s.", "r²SCAN+rVV10 single point with band energies, 3 runs (22 atoms, 40 k-points): from 7 s (bands at 45 k-points) to 10 s (bands at 75 k-points) on 16 vCPUs (AMD EPYC), summing to 26 s.", "Together these used 33 vCPU-minutes."]}}